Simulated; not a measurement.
{"formula": "YNi3Ga4", "space_group": "P4/mmm", "property": "orbital make-up of the electronic states", "method": {"name": "r²SCAN, with Löwdin's projections of the states", "program": "our DFT code", "known_error": "In our tests on 61 crystals, our DFT code and VASP agreed within 0.05 eV on a centre and 1 point on a share nine times in ten, but another choice of orbitals often changes a share by 10 to 60% of itself, and typically moves a centre by 0.1 eV, or by 0.3 for an early metal's d and 0.7 for a metal's p."}, "notes": ["Our DFT code projects the states on free atoms' orbitals, made orthogonal by Löwdin's method, and our own script averages over energy, so counts and shares are approximate.", "A shell's centre is the mean energy of the middle 80% of its filled states, over all its element's atoms, and its marks are the means around their 10% and 90% points. Its count includes its share of the bonds, so a formally empty shell has one too.", "Energies are from the Fermi level, and states are counted down to −12 eV, or −17 for Y 4d, Ga 4s and Ga 4p. A shell may have gaps between its marks, so its centre is a mean and needn't be a level. Weight in a distant band can pull a mark far out, and the centre too.", "Densities of states are of both spins, and are converged to about 5%, except beside narrow peaks and in dips. Those at the Fermi level are averaged over about 0.1 eV, so beside a steep edge they take in its tail.", "The rest of the states lies in shells that aren't named, such as most elements' outer s, or in no orbital, as between the atoms. Most metals' empty p shells aren't projected on, so their neighbours' counts and shares take in part of that weight.", "The d shell of Y is wide enough to take in part of the neighbours' states, so its weight in the filled states and at the Fermi level can be too high."], "values": {"filled_shells": {"Y 4d": {"electrons_per_atom": 2.1, "centre_eV": -2.52, "lower_mark_eV": -6.2, "upper_mark_eV": -0.3}, "Ni 3d": {"electrons_per_atom": 8.9, "centre_eV": -2.03, "lower_mark_eV": -3.2, "upper_mark_eV": -0.9}, "Ga 4s": {"electrons_per_atom": 1.1, "centre_eV": -6.77, "lower_mark_eV": -9.8, "upper_mark_eV": -2.6}, "Ga 4p": {"electrons_per_atom": 2.2, "centre_eV": -3.65, "lower_mark_eV": -8.2, "upper_mark_eV": -0.7}}, "states_at_the_fermi_level_per_eV_per_atom": 0.55, "mean_states_per_eV_per_atom_in_ranges_from_the_fermi_level": {"−1.5 to 0 eV": 0.77, "−0.3 to 0 eV": 0.57, "0 to 0.3 eV": 0.52, "0 to 1.5 eV": 0.4}, "shares_at_the_fermi_level_percent": {"Ni 3d": 40, "Ga 4p": 31, "Y 4d": 16, "Ga 4s": 5, "the rest": 8}, "states_at_the_fermi_level_per_eV_per_atom_of_its_element": {"Y 4d": 0.71, "Ni 3d": 0.59, "Ga 4s": 0.05, "Ga 4p": 0.34}}, "structure": {"cell": {"a": 3.996, "c": 7.795}, "sites": [["Y", "1a", 0, 0, 0], ["Ni", "1b", 0, 0, 0.5], ["Ni", "2h", 0.5, 0.5, 0.1474], ["Ga", "4i", 0, 0.5, 0.3228]], "relaxed_in": "r²SCAN", "starting_structure": "a calculated one from the Alexandria database"}, "ground_state": {"method": "r²SCAN", "program": "our DFT code", "energy_above_hull_meV_per_atom": 96, "magnetic_order": "none"}, "notes_on_the_results": {"notes": ["Within 1.5 eV of the Fermi level the density of states, per eV and atom and averaged over about 0.1 eV, is highest (1.62) at the lower end of that range. Within 1.5 eV of the Fermi level it is lowest (0.24) at the upper end of that range."]}, "run_times": {"this_property": ["Our DFT code, r²SCAN single point with density of states (8 atoms, 405 k-points, 2,601-point k-mesh for the density of states): 13 s on 16 vCPUs (AMD EPYC)."]}}